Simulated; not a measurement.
{"formula": "Ca2Cu7Zn3", "space_group": "P2/m", "property": "electric field gradients and quadrupole couplings", "method": {"name": "r²SCAN", "program": "dft", "known_error": "In our tests on 74 crystals, 83 quadrupole couplings of various elements lay typically 10% from the measured ones, and within 25% four times in five, though small ones can be far off."}, "notes": ["The gradients are for atoms at rest. Vzz is the tensor's principal value of largest size. A coupling is the size of eQVzz/h, for the isotope's tabulated quadrupole moment Q (Stone, IAEA, INDC(NDS)-0833, 2021). A site's number counts its element's sites in the structure's order."], "caution": "Some of these results are doubtful; see the notes after them.", "values": {"sites": {"Ca": {"Vzz_1e21_V_per_m2": 2.67, "asymmetry": 0.18, "isotope": "43Ca", "quadrupole_coupling_size_MHz": 2.64, "highest_NQR_line_MHz": 0.563}, "Cu1": {"Vzz_1e21_V_per_m2": 4.49, "asymmetry": 0.22, "Vzz_axis": "at 87° to its shortest bond (to Cu)", "isotope": "63Cu", "quadrupole_coupling_size_MHz": 23.9, "highest_NQR_line_MHz": 12.0}, "Cu2": {"Vzz_1e21_V_per_m2": 4.54, "asymmetry": 0.16, "Vzz_axis": "at 86° to its shortest bond (to Cu)", "isotope": "63Cu", "quadrupole_coupling_size_MHz": 24.1, "highest_NQR_line_MHz": 12.1}, "Cu3": {"Vzz_1e21_V_per_m2": 4.02, "asymmetry": 0.42, "Vzz_axis": "at 89° to its shortest bond (to Cu)", "isotope": "63Cu", "quadrupole_coupling_size_MHz": 21.4, "highest_NQR_line_MHz": 11.0}, "Cu4": {"Vzz_1e21_V_per_m2": -1.84, "asymmetry": 0.38, "Vzz_axis": "along b", "isotope": "63Cu", "quadrupole_coupling_size_MHz": 9.77, "highest_NQR_line_MHz": 5.0}, "Cu5": {"Vzz_1e21_V_per_m2": -2.66, "asymmetry": 0.05, "Vzz_axis": "along b", "isotope": "63Cu", "quadrupole_coupling_size_MHz": 14.2, "highest_NQR_line_MHz": 7.08}, "Zn1": {"Vzz_1e21_V_per_m2": 5.82, "asymmetry": 0.03, "isotope": "67Zn", "quadrupole_coupling_size_MHz": 17.2, "highest_NQR_line_MHz": 5.15}, "Zn2": {"Vzz_1e21_V_per_m2": 6.04, "asymmetry": 0.14, "isotope": "67Zn", "quadrupole_coupling_size_MHz": 17.8, "highest_NQR_line_MHz": 5.32}}}, "structure": {"cell": {"a": 5.107, "b": 4.064, "c": 8.893, "beta": 90.55}, "sites": [["Ca", "2m", 0.2502, 0, 0.247], ["Cu", "1b", 0, 0.5, 0], ["Cu", "1e", 0.5, 0.5, 0], ["Cu", "1f", 0, 0.5, 0.5], ["Cu", "2m", 0.2448, 0, 0.5816], ["Cu", "2m", 0.2513, 0, 0.9192], ["Zn", "1h", 0.5, 0.5, 0.5], ["Zn", "2n", 0.2429, 0.5, 0.753]], "relaxed_in": "r²SCAN", "starting_structure": "a guess, made by putting other elements into another crystal's structure, and relaxing or resizing it with learned potentials"}, "ground_state": {"method": "r²SCAN", "program": "dft", "energy_above_hull_meV_per_atom": 0, "magnetic_order": "none"}, "notes_on_the_results": {"notes": ["By Löwdin's projections, Cu1's d orbitals hold 9.80 electrons, and dxy + dx²−y² − (dxz + dyz)/2 − dz² is −0.02, with z along the axis of Vzz; Cu2's d orbitals hold 9.80 electrons, and dxy + dx²−y² − (dxz + dyz)/2 − dz² is −0.02, with z along the axis of Vzz; Cu3's d orbitals hold 9.80 electrons, and dxy + dx²−y² − (dxz + dyz)/2 − dz² is −0.01, with z along the axis of Vzz. These counts move charge from anions to cations, so they compare only between sites with like neighbours, and to about 0.03 electron. A positive imbalance makes Vzz more positive, but uneven p orbitals, which aren't counted, often outweigh it.", "At Ca, Zn1 and Zn2, a coarser mesh of k-points may change the gradient by up to a quarter, or by 0.04 × 10²¹ V/m² where it is small."]}, "run_times": {"this_property": ["r²SCAN single point with electric field gradients, 2 runs (12 atoms): 19 s (448 k-points) and 39 s (990 k-points) on 16 vCPUs (AMD EPYC).", "r²SCAN single point (12 atoms, 448 k-points): 33 s on 16 vCPUs (AMD EPYC).", "Together these used 24 vCPU-minutes."]}}